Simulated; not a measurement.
{"formula": "C12H22Au2Cl6F4P2", "space_group": "C2/m", "property": "orbital make-up of the electronic states", "method": {"name": "r²SCAN+rVV10, with Löwdin's projections of the states", "program": "our DFT code", "known_error": "In our tests on 61 crystals, our DFT code and VASP agreed within 0.05 eV on a centre and 1 point on a share nine times in ten, but another choice of orbitals often changes a share by 10 to 60% of itself, and typically moves a centre by 0.1 eV, or by 0.3 for an early metal's d and 0.7 for a metal's p."}, "notes": ["Our DFT code projects the states on free atoms' orbitals, made orthogonal by Löwdin's method, and our own script averages over energy, so counts and shares are approximate.", "A shell's centre is the mean energy of the middle 80% of its filled states, over all its element's atoms, and its marks are the means around their 10% and 90% points. Its count includes its share of the bonds, so a formally empty shell has one too.", "Energies are from the valence-band top, and states are counted down to −12 eV. A shell may have gaps between its marks, so its centre is a mean and needn't be a level. Weight in a distant band can pull a mark far out, and the centre too.", "The shares of the highest filled and the lowest empty state are means over any states that are degenerate with them. Those within 0.3 eV can differ, since a flatter band nearby can outweigh that state.", "The rest of the states lies in shells that aren't named, such as most elements' outer s, or in no orbital, as between the atoms. Most metals' empty p shells aren't projected on, so their neighbours' counts and shares take in part of that weight.", "These states are calculated without spin–orbit coupling, which would split Au 5d.", "The remaining notes are on the crystal's structure and ground state.", "In a crystal of molecules, the gap in r²SCAN+rVV10 was typically 35 to 45% narrower than by G₀W₀ in our tests."], "caution": "Some of these results are doubtful; see the notes after them.", "structure": {"cell": {"a": 19.622, "b": 6.975, "c": 8.484, "beta": 92.39}, "sites": [["Au", "4i", 0.1439, 0, 0.8338], ["C", "4g", 0, 0.1836, 0], ["C", "4i", 0.0536, 0, 0.3566], ["C", "4i", 0.1068, 0, 0.2297], ["C", "4i", 0.3289, 0, 0.3219], ["C", "8j", 0.1512, 0.1808, 0.2437], ["P", "4i", 0.0712, 0, 0.0246], ["H", "4i", 0.0818, 0, 0.4706], ["H", "8j", 0.0215, 0.1274, 0.3518], ["H", "8j", 0.121, 0.3118, 0.2303], ["H", "8j", 0.1755, 0.1824, 0.3619], ["H", "8j", 0.1911, 0.1822, 0.1578], ["H", "8j", 0.197, 0.3698, 0.6438], ["Cl", "4i", 0.2214, 0, 0.639], ["Cl", "4i", 0.3313, 0, 0.1118], ["Cl", "4i", 0.4116, 0, 0.4152], ["F", "8j", 0.007, 0.299, 0.874]], "relaxed_in": "r²SCAN+rVV10", "starting_structure": "a measured one from the Crystallography Open Database"}, "values": {"filled_shells": {"Au 5d": {"electrons_per_atom": 9.6, "centre_eV": -1.92, "lower_mark_eV": -3.9, "upper_mark_eV": -0.6}, "C 2p": {"electrons_per_atom": 3.0, "centre_eV": -4.39, "lower_mark_eV": -8.8, "upper_mark_eV": -1.8}, "P 3p": {"electrons_per_atom": 2.8, "centre_eV": -3.82, "lower_mark_eV": -8.3, "upper_mark_eV": -0.8}, "H 1s": {"electrons_per_atom": 0.8, "centre_eV": -5.12, "lower_mark_eV": -11.5, "upper_mark_eV": -2.0}, "Cl 3p": {"electrons_per_atom": 5.3, "centre_eV": -1.86, "lower_mark_eV": -5.1, "upper_mark_eV": -0.4}, "F 2p": {"electrons_per_atom": 5.3, "centre_eV": -5.75, "lower_mark_eV": -9.4, "upper_mark_eV": -3.1}}, "shares_within_0.3_eV_of_the_valence_band_top_percent": {"Cl 3p": 43, "Au 5d": 21, "C 2p": 11, "P 3p": 7, "F 2p": 3, "H 1s": 3, "the rest": 12}, "shares_within_0.3_eV_of_the_conduction_band_bottom_percent": {"P 3p": 31, "C 2p": 24, "F 2p": 5, "Au 5d": 3, "Cl 3p": 3, "H 1s": 2, "the rest": 32}, "shares_of_the_highest_filled_state_percent": {"Cl 3p": 44, "C 2p": 22, "Au 5d": 16, "P 3p": 6, "F 2p": 4, "H 1s": 4, "the rest": 4}, "shares_of_the_lowest_empty_state_percent": {"C 2p": 32, "P 3p": 14, "F 2p": 8, "Cl 3p": 4, "H 1s": 2, "Au 5d": 2, "the rest": 36}}, "ground_state": {"method": "r²SCAN+rVV10", "program": "our DFT code", "energy_above_hull_meV_per_atom": 184, "magnetic_order": "none"}, "notes_on_the_results": {"notes": ["What a shell has below the lowest energy that is counted, as in the 2s bands of N, O and F, is left out, so its count can be short. That limit may run through a band here, so the marks and centres of H 1s may depend on it."]}, "run_times": {"this_property": ["Our DFT code, r²SCAN+rVV10 single point with density of states (48 atoms, 48 k-points, 567-point k-mesh for the density of states): 2.0 min on 16 vCPUs (Intel Xeon)."]}}